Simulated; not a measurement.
{"formula": "InI", "space_group": "Cmcm", "property": "the electronic and static permittivities, Born charges and optical vibrations at Γ", "method": {"name": "the dielectric response, starting from the crystal as relaxed in revPBE", "program": "our DFT code", "run_in": "revPBE", "as_run": ["Our DFT code calculated the response to a field and the vibrations at Γ by perturbation theory in revPBE, for the relaxed crystal."], "by_quantity": ["birefringence: revPBE, of the electrons alone, at long wavelengths; in size", "refractive index: revPBE, of the electrons alone, at long wavelengths"], "in_general": "Perturbation theory gives the electronic permittivity and, except in most magnets, the Born charges. Where it can't take the ground state's functional, another stands in. Harmonic vibrations give the ions' part. Against measurements, r²SCAN's electronic permittivity was typically 5% off (HSE06's 2%), at worst 31% high or 66% low, and the top frequency 3%. Across 120 crystals, r²SCAN's static permittivity was typically 4% off below 20, and 21% above. Our DFT code gives the electrons' response and force constants. A repeat uses VASP. Our own scripts take slopes where runs give only forces or Berry phases, impose symmetry and sum rules, find the modes, and apply Gonze and Lee's formulas."}, "notes": ["Our DFT code calculated the response to a field and the vibrations at Γ by perturbation theory in revPBE, for the relaxed crystal."], "values": {"electronic_permittivity": 3.96, "static_permittivity": 26.3, "refractive_index": 1.991, "birefringence": 0.625, "lowest_optical_vibration_at_Γ_in_cm⁻¹": 25, "highest_vibration_at_Γ_without_the_longitudinal_shift_in_cm⁻¹": 91, "highest_vibration_at_Γ_with_the_longitudinal_shift_in_cm⁻¹": 99}, "structure": {"cell": {"a": 5.086, "b": 19.434, "c": 5.098}, "sites": [["In", "4c", 0, 0.1627, 0.25], ["I", "4c", 0, 0.3311, 0.25]], "relaxed_in": "revPBE", "starting_structure": "a measured one from the Crystallography Open Database"}, "notes_on_the_results": {"notes": ["Electronic permittivity ε∞, with the ions held: 4.73 along a, 2.41 along b and 4.75 along c, with a mean of 3.96. Well below the gap and above the vibrations, the mean gives a refractive index of 1.991, and the birefringence is 0.625. Light that passes straight through the layers has indices of 2.175 and 2.179, which differ by 0.004.", "Born charges in e, as means over directions: In +1.68 (principal values +0.78, +2.13 and +2.14), I −1.68 (principal values −2.14, −2.13 and −0.78).", "Static permittivity, with the ions free and the cell held: 37.6 along a, 2.89 along b and 38.3 along c, with a mean of 26.3. For a field straight across the layers it is 2.89. Of the 22.3 that the ions add to the mean, 11.2 comes from the vibration at 30 cm⁻¹ (kinetic energy 53% In and 47% I) and 11.0 from that at 30 cm⁻¹ (53% In and 47% I). The polar vibrations' mean frequency, weighted by what each adds and taken over inverse squares, is 30 cm⁻¹.", "Optical vibrations at Γ, without the longitudinal shift, in cm⁻¹: 25, 25, 30*, 30*, 30, 30, 33, 69, 91*. Those marked * are infrared-active. The lowest one's kinetic energy is 97% In, and the highest one's 53% In and 47% I. With the field that a long polar wave brings, the highest frequency in any direction is 99 cm⁻¹."]}, "run_times": {"this_calculation": ["Our DFT code, revPBE DFPT Γ-point phonons, permittivity and Born charges with their ground state (4 atoms, 72 k-points, 96-point k-mesh for the field's response in a reduced basis): 3.8 min on 4 vCPUs (Intel Xeon)."]}}